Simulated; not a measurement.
{"formula": "TlZnGaCl4", "space_group": "P2_1/m", "property": "relaxed structure and formation energy", "method": {"name": "r²SCAN+rVV10", "program": "our DFT code"}, "notes": ["DFT took every step of the relaxation. No distortion of lower symmetry was looked for, except any that an order of spins or orbitals brings, so the crystal may be unstable against one.", "The values with spin–orbit coupling rest on a further run, with no atom moved. All the others leave it out. In our tests on six compounds, our DFT code and VASP differed by 0.01 eV per atom on average in the coupling's effect on the formation energy.", "The hull is built from a list of measured and predicted phases of these elements, in the same method. Most of those were relaxed by a learned potential and then loosely by DFT, which in a few left the potential's cell as it was.", "Without spin–orbit coupling, which lowers free atoms of Tl, Pb, Bi and Po, the cohesive energy is too high.", "A label such as Cl1 counts that element's sites, in the structure's order.", "The formation energy is relative to hcp Tl, hcp Zn, α-Ga and Cl₂ molecules.", "Our list of phases has no other structure of this formula, so none was compared.", "Without spin–orbit coupling, the gap in r²SCAN+rVV10 of a halide of Tl or Pb is typically about 10% too narrow."], "caution": "Some of these results are doubtful; see the notes after them.", "values": {"formation_energy_eV_per_atom": -1.187, "energy_above_hull_meV_per_atom": 65, "cohesive_energy_eV_per_atom": 2.95, "band_gap_eV": 3.35, "gap_is_direct": false, "least_direct_gap_eV": 3.37, "density_g_per_cm3": 4.29, "volume_Å3_per_atom": 26.62, "magnetic_order": "none", "formation_energy_with_spin_orbit_eV_per_atom": -1.16, "band_gap_with_spin_orbit_eV": 3.27, "least_direct_gap_with_spin_orbit_eV": 3.29, "dimensions_of_bonding": 3, "is_polar": false, "nearest_neighbours_Å": {"Zn–Cl": 2.23, "Ga–Cl": 2.74, "Tl–Cl": 3.14}, "neighbours": {"Tl": "8 Cl at 3.14 to 3.53 Å [2 more Cl at 3.98 Å]", "Zn": "4 Cl (1 at 2.23, 2 at 2.26 and 1 at 2.27 Å) [ZnCl₄ tetrahedron]", "Ga": "3 Cl (2 at 2.74 and 1 at 2.79 Å) [distorted GaCl₃ trigonal pyramid]", "Cl1": "1 Zn at 2.23 Å and 3 Tl (1 at 3.14 and 2 at 3.53 Å)", "Cl2": "1 Zn at 2.27 Å, 1 Ga at 2.79 Å (Zn–Cl–Ga 94°) and 1 Tl at 3.16 Å", "Cl3": "1 Zn at 2.26 Å, 1 Ga at 2.74 Å (Zn–Cl–Ga 104°) and 2 Tl at 3.29 and 3.39 Å"}, "shortest_distances_of_other_pairs_Å": {"Zn–Ga": 3.72, "Tl–Zn": 3.84}, "lowest_mixture_of_other_formulas": [{"formula": "TlGaCl3", "space_group": "P2_1/c", "share_of_atoms": 0.357, "formation_energy_eV_per_atom": -1.291, "structure_is_from": "Alexandria"}, {"formula": "ZnCl2", "space_group": "P4_2/nmc", "share_of_atoms": 0.321, "formation_energy_eV_per_atom": -1.424, "structure_is_from": "the Materials Project"}, {"formula": "Tl2ZnCl4", "space_group": "P2_1/m", "share_of_atoms": 0.25, "formation_energy_eV_per_atom": -1.335, "structure_is_by_analogy": true}, {"formula": "Ga", "share_of_atoms": 0.071}], "energy_above_that_mixture_meV_per_atom": 65}, "structure": {"cell": {"a": 6.231, "b": 6.891, "c": 9.518, "beta": 114.22}, "sites": [["Tl", "2e", 0.1553, 0.25, 0.4133], ["Zn", "2e", 0.7157, 0.25, 0.7894], ["Ga", "2e", 0.3587, 0.25, 1.0335], ["Cl", "2e", 0.9506, 0.25, 0.6649], ["Cl", "2e", 0.9207, 0.25, 0.0492], ["Cl", "4f", 0.5202, 0.0139, 0.2871]], "relaxed_in": "r²SCAN+rVV10", "before_relaxation": {"source": "a calculated one from the Alexandria database", "space_group": "P2_1/m", "cell": {"a": 7.223, "b": 7.204, "c": 8.888, "beta": 109.99}, "sites": [["Tl", "2e", 0.2327, 0.25, 0.4486], ["Zn", "2e", 0.7453, 0.25, 0.8057], ["Ga", "2e", 0.2842, 0.25, 0.982], ["Cl", "2e", 0.9288, 0.25, 0.6427], ["Cl", "2e", 0.9463, 0.25, 0.0686], ["Cl", "4f", 0.4634, 0.0014, 0.2501]]}}, "notes_on_the_results": {"notes": ["The crystal's relaxation moved far from the starting structure.", "Through its 8 Cl, Tl shares a face with 1 Ga, edges with 4 Tl and 3 Zn, and corners with 2 Tl, 2 Zn and 2 Ga. Through its 4 Cl, Zn shares edges with 3 Tl, and corners with 2 Tl and 3 Ga. Through its 3 Cl, Ga shares a face with 1 Tl, and corners with 2 Tl and 3 Zn.", "No moments survive from a start with parallel spins.", "The band gap is indirect, from the zone-boundary point k = (0.5, 0, 0) to a point near k = (0.5, 0.28, −0.01). At their nearest, the two edges' k-points lie 0.25 Å⁻¹ apart. The least direct gap lies at a point near k = (0.49, 0.26, −0.01). Here k is in the reciprocal axes of the conventional cell."], "on_the_method": {"known_error": "On compounds with a large volume per atom in our tests, it missed measured formation enthalpies by 0.06 eV per atom and volumes by 1.7% on average. Its competing phases and elements may have used any of our builds. Put on one zero, their energies agreed within 0.13 meV per atom in nine of ten, but about one magnetic run in fifty ended in another state."}}, "run_times": {"relaxation_and_ground_state": ["The learned potential PET-MAD, first guess at the structure, which DFT may not use (14 atoms): 12 s on 4 vCPUs (AMD EPYC).", "Our DFT code, r²SCAN+rVV10 single point, 3 runs (14 atoms, 24 k-points): from 8 s to 27 s (spin-polarised) on 4 vCPUs (Intel Xeon), summing to 61 s.", "Our DFT code, r²SCAN+rVV10 relaxation, 6 runs (14 atoms): from 5 s (24 k-points, 2 steps) to 17 s (120 k-points, 2 steps) on 16 vCPUs (Intel Xeon), summing to 72 s.", "Our DFT code, r²SCAN+rVV10 single point with band energies, 3 runs (14 atoms, 24 k-points): from 7 s (bands at 49 k-points) to 16 s (bands at 84 k-points) on 16 vCPUs (Intel Xeon), summing to 34 s.", "Our DFT code, r²SCAN+rVV10+SOC single point with band energies (14 atoms, 24 k-points, bands at 15 k-points): 12 s on 16 vCPUs (Intel Xeon).", "Together these used 36 vCPU-minutes."]}}